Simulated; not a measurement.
{"subject": "A step of wet etching: the Si–Ge bond of SiH₂(OH)–Ge(SiH₃)₃, attacked in water by HO₂⁻, as an oxidant, with 3 further water molecules", "context": "The cluster is a free molecule that stands for one site of SiGe, with no lattice to hold it. The etchant is met in the SC-1 clean. Clusters and etchants are crossed systematically, so this needn't be a workable etch, and one step's rate isn't a film's etch rate.", "cluster_smiles": "O[SiH2:1][Ge:2]([SiH3])([SiH3])[SiH3]", "etchant_smiles": "[O-:3][OH:4]", "numbered_atoms": "1 is the centre, 2 leaves it, and 3 or an atom like it attacks, and parts from 4. Protons on N, O, S and halogens are free to move, so the names are of the starting forms.", "total_charge": -1, "method": {"search": "A learned potential (OrbMol-v2), with a correction for the solvent that we fitted to DFT, searched at random for the complexes, intermediates and saddles, with protons passing directly or by way of the other molecules. It kept only paths on which the named etchant breaks the named bond, though a water may bind the centre too, and which leave the cluster's other bonds whole. So an attack by another of the molecules, on another bond or on a capping group may be faster. Most of that search ran on a quicker network that we taught to copy the potential, which then refined the lowest. All structures are closed shells, so no path by way of radicals, or of the solid's own electrons and holes, was searched.", "structures_and_vibrations": "B3LYP-D4 in PySCF, in a C-PCM continuum of water with SMD's radii (but at least 2 Å for metals), then converged the lowest candidates, followed each saddle downhill to both its ends by relaxations in short steps, and gave the vibrations, by differences of its forces. Its basis is def2-SVP on H to F, and def2-TZVP on heavier atoms without the main groups' f functions, with diffuse functions on N, chalcogens and halogens. Every structure, vibration and energy here is from DFT or beyond. ", "energies": "Final energies are single points by PySCF, in the def2-TZVPD basis with density fitting, in SMD's continuum of water at 25 °C, with SMD18's radii for Br and I and at least 2 Å for each metal. Elements past Kr have def2's scalar-relativistic core potentials, and there is no other relativity, no spin–orbit coupling and no counterpoise correction. The second continuum is C-PCM, with 1.2 times the van der Waals radii (1.32 Å for H, and at least 2.4 Å for metals) and no surface tensions. The values in a vacuum are on the same structures. There most ions with two or more negative charges don't bind their last electrons, which only the basis holds in. CCSD(T) is a composite estimate of its basis limit in a vacuum, with ωB97M-V's solvation energy added: Hartree–Fock in quadruple zeta, MP2's correlation extrapolated from triple and quadruple zeta (both by PySCF), and Psi4's DLPNO-CCSD(T) less its local MP2 in triple zeta, with its normal cut-offs, but for a tight one on pairs and looser ones on triples. The bases are jun-cc-pV(n+d)Z for H, B to F and Al to Cl, cc-pwCVnZ for the d block, and aug-cc-pwCVnZ less its highest diffuse shell for the heavier p block, with core potentials from Cu on. The d block's outer cores and the heavier p block's d shells are correlated, and other cores are frozen. On 14 small reactions of ours, the local approximation was 0.014 eV (0.6% of their mean size) from canonical CCSD(T) on average, and at most 0.04 eV (3%), and bound every complex a little too weakly.", "charges_and_bond_orders": "Charges, Wiberg's bond orders (both in intrinsic atomic orbitals) and frontier levels are ωB97M-V's in SMD. Atoms are numbered by their lines in that point's own structure, and angles are in degrees.", "free_energies": "A free energy adds to each method's energy the zero-point and thermal terms of a rigid rotor and harmonic oscillator, with Grimme's free-rotor entropy for soft modes, at 1 mol/L. Each state is the lowest arrangement that was found for it, with no symmetry number or entropy of conformers, so values are for one bond. Changes of conformer and of hydrogen bonds, the moves of protons away from an intermediate's centre or within the reactants' and products' complexes, and a metal's uptake of water are all taken to be fast.", "barriers_and_rates": "The barrier is the largest rise in free energy along the path, from the separate reactants, their complex, or any intermediate that is reached before that rise's top. B3LYP-D4, with estimated thermal terms, judges which minima off the path are so reached. But where such a minimum seemed deep enough to raise the barrier, and its way in lay within about 30 kJ/mol of that top, ωB97M-V at 25 °C settles it for all methods. Every method's barrier is along the path that is lowest by ωB97M-V, which needn't be its own lowest. Rates are Eyring's, with no tunnelling or recrossing. The continuum is that of pure water at 25 °C at every temperature, which is a rough stand-in for a hot or concentrated bath, and its own entropy is counted in the energy. Bringing molecules together costs a gas's entropy here, so a barrier from the separate reactants probably grows too fast with temperature, by roughly 15 kJ/mol in 100 K, and these rates give no reliable activation energy."}, "known_errors": "These calculations missed their check against measurements, in every method. On 31 measured rates of molecules in water, ωB97M-V's barriers are 13 kJ/mol (17%) off on average, which is over a hundredfold in rate. It orders 49 of 53 clearly different pairs of molecules' rates rightly, but its differences are about as far off as the measured ones are large. Against 19 etch rates of Si, Ge and their compounds, each taken as one site's barrier, it's 27 kJ/mol (30%) off, and orders only 16 of 21 clear pairs rightly, so it doesn't predict selectivities. Its 22 activation energies are 30 kJ/mol (51%) too low on average. No molecule tested an oxidation, fluoride's attack on Si, or any bond of Si or Ge but Si–O, and nothing tested HfO₂, ZrO₂, a low-k film or any III–V compound but AlN. For bonds of Ge, ωB97M-V rightly makes SiGe slower than Si in TMAH, but with a barrier 40 kJ/mol (46%) too high. That of Ge in H₂O₂ is 57 (83%) too high, which wrongly makes it slower than Si there, though it really etches far faster. In our oxidations by peroxides, ωB97M-V is on average 14 kJ/mol (about 12% of the barrier) above CCSD(T) at 100 highest saddles whose O–O is over 1.7 Å, by up to 49, but on average level with it at 292 shorter ones. So a barrier with a long O–O is probably too high, and its choice between two mechanisms with unlike O–O lengths is unreliable. The products' complex is the lowest oxidised form that was found, which may lie further steps beyond the last saddle. In our own tests, three new searches in place of the one, with an earlier and less thorough way of following them up, moved 102 barriers by 4 kJ/mol (6%) on average, 13 of them by over 10, and by at most 26. Converging and vibrating the structures again in a triple-zeta basis on every atom moved 21 smaller cases' barriers by 1.2 kJ/mol (1.4%) on average, and by at most 4. The forces leave out the grid's response. Adding it, on a finer grid, moved 34 structures' free energies by 0.3 kJ/mol on average (0.4% of a typical barrier), and by at most 3.", "separate_reactants": {"about": "The zero of every level is the cluster alone at 1 mol/L, and the etchant together with its waters at 1 mol/L, each in the continuum. The etchant's waters are arranged as in a further search, for forms with fewer hydrogen bonds, whose softer vibrations lower the free energy. ", "cluster": {"centre": "Si2", "centre's_charge": 0.94, "centre's_neighbours": [{"atoms": "Si2–Ge3", "group": "Ge(Si)(Si)(Si), which leaves", "length_ang": 2.392, "bond_order": 0.93, "charge": -0.36}, {"atoms": "Si2–O1", "group": "OH", "length_ang": 1.667, "bond_order": 0.75, "charge": -0.91, "hydrogen_bonds_accepted": 0, "angle_from_the_leaving_atom": 112}, {"atoms": "Si2–H8", "group": "H", "length_ang": 1.482, "bond_order": 0.93, "charge": -0.15, "angle_from_the_leaving_atom": 111}, {"atoms": "Si2–H9", "group": "H", "length_ang": 1.488, "bond_order": 0.9, "charge": -0.17, "angle_from_the_leaving_atom": 110}], "highest_filled_eV": -9.314, "lowest_empty_eV": 0.685, "imaginary_modes_counted_as_real_per_cm": ["53i"]}, "etchant_with_its_waters": {"molecules": "HO₂⁻ + 3 H₂O", "highest_filled_eV": -8.871, "imaginary_modes_counted_as_real_per_cm": ["54i"]}}, "mechanism": "oxidation in several steps", "lowest_path_found": [{"point": "the reactants' complex", "molecules": "GeSi₄H₁₁O⁻ + H₂O₂ + 3 H₂O", "free_energy_at_25_C_kJ_per_mol": {"ωB97M-V": 3.2, "PBE0-D3(BJ)": -1.5, "r²SCAN-D4": -5.1, "LC-ωPBE-D3(BJ)": 7.4, "ωB97M-V in C-PCM": -1.3}, "energy_without_thermal_terms_by_ωB97M-V_kJ_per_mol": -77.2, "centre": "Si2", "centre's_charge": 0.95, "centre's_neighbours": [{"atoms": "Si2–Ge3", "group": "Ge(Si)(Si)(Si), which leaves", "length_ang": 2.406, "bond_order": 0.89, "charge": -0.36}, {"atoms": "Si2–O1", "group": "O", "length_ang": 1.613, "bond_order": 0.91, "charge": -1.02, "hydrogen_bonds_accepted": 3, "angle_from_the_leaving_atom": 111}, {"atoms": "Si2–H13", "group": "H", "length_ang": 1.497, "bond_order": 0.88, "charge": -0.2, "angle_from_the_leaving_atom": 106}, {"atoms": "Si2–H14", "group": "H", "length_ang": 1.496, "bond_order": 0.88, "charge": -0.19, "angle_from_the_leaving_atom": 107}]}, {"point": "saddle 1", "what": "Between the two ends of its descents, Si2–O7 forms.", "unstable_mode_per_cm": "89i", "that_mode_mostly_changes": ["Si2–O7"], "free_energy_at_25_C_kJ_per_mol": {"ωB97M-V": 34.4, "PBE0-D3(BJ)": 39.9, "r²SCAN-D4": 32.4, "LC-ωPBE-D3(BJ)": 43.0, "ωB97M-V in C-PCM": 28.3}, "energy_without_thermal_terms_by_ωB97M-V_kJ_per_mol": -46.5, "centre": "Si2", "centre's_charge": 0.94, "centre's_neighbours": [{"atoms": "Si2–Ge3", "group": "Ge(Si)(Si)(Si), which leaves", "length_ang": 2.39, "bond_order": 0.91, "charge": -0.34}, {"atoms": "Si2–O1", "group": "OH", "length_ang": 1.671, "bond_order": 0.75, "charge": -0.92, "hydrogen_bonds_accepted": 0, "angle_from_the_leaving_atom": 114}, {"atoms": "Si2–O7", "group": "O(O)", "length_ang": 2.441, "bond_order": 0.15, "charge": -0.54, "hydrogen_bonds_accepted": 2, "angle_from_the_leaving_atom": 85}, {"atoms": "Si2–H13", "group": "H", "length_ang": 1.505, "bond_order": 0.86, "charge": -0.22, "angle_from_the_leaving_atom": 102}, {"atoms": "Si2–H14", "group": "H", "length_ang": 1.486, "bond_order": 0.88, "charge": -0.18, "angle_from_the_leaving_atom": 116}]}, {"point": "intermediate 1", "what": "an adduct", "molecules": "GeSi₄H₁₃O₃⁻ + 3 H₂O", "free_energy_at_25_C_kJ_per_mol": {"ωB97M-V": 0.6, "PBE0-D3(BJ)": 1.8, "r²SCAN-D4": -5.0, "LC-ωPBE-D3(BJ)": 19.2, "ωB97M-V in C-PCM": -12.4}, "energy_without_thermal_terms_by_ωB97M-V_kJ_per_mol": -78.7, "centre": "Si2", "centre's_charge": 1.15, "centre's_neighbours": [{"atoms": "Si2–Ge3", "group": "Ge(Si)(Si)(Si), which leaves", "length_ang": 2.674, "bond_order": 0.56, "charge": -0.45}, {"atoms": "Si2–O1", "group": "OH", "length_ang": 1.692, "bond_order": 0.68, "charge": -0.88, "hydrogen_bonds_accepted": 1, "angle_from_the_leaving_atom": 91}, {"atoms": "Si2–O7", "group": "O(O)", "length_ang": 1.786, "bond_order": 0.52, "charge": -0.54, "hydrogen_bonds_accepted": 1, "angle_from_the_leaving_atom": 172}, {"atoms": "Si2–H13", "group": "H", "length_ang": 1.484, "bond_order": 0.85, "charge": -0.21, "angle_from_the_leaving_atom": 88}, {"atoms": "Si2–H14", "group": "H", "length_ang": 1.488, "bond_order": 0.84, "charge": -0.2, "angle_from_the_leaving_atom": 86}]}, {"point": "saddle 2", "what": "Between the two ends of its descents, Ge3–O7 forms, Si2–Ge3 breaks, O7–O8 breaks and H12 moves from O1 to O8.", "unstable_mode_per_cm": "373i", "that_mode_mostly_changes": ["O7–O8", "Ge3–O7"], "free_energy_at_25_C_kJ_per_mol": {"ωB97M-V": 20.6, "PBE0-D3(BJ)": 14.6, "r²SCAN-D4": -15.1, "LC-ωPBE-D3(BJ)": 52.5, "ωB97M-V in C-PCM": 10.5}, "energy_without_thermal_terms_by_ωB97M-V_kJ_per_mol": -57.7, "centre": "Si2", "centre's_charge": 1.14, "centre's_neighbours": [{"atoms": "Si2–Ge3", "group": "Ge(Si)(Si)(Si), which leaves", "length_ang": 2.654, "bond_order": 0.52, "charge": -0.37}, {"atoms": "Si2–O1", "group": "OH", "length_ang": 1.719, "bond_order": 0.62, "charge": -0.9, "hydrogen_bonds_accepted": 1, "angle_from_the_leaving_atom": 167}, {"atoms": "Si2–O7", "group": "O(O)", "length_ang": 1.724, "bond_order": 0.63, "charge": -0.57, "hydrogen_bonds_accepted": 1, "angle_from_the_leaving_atom": 73}, {"atoms": "Si2–H13", "group": "H", "length_ang": 1.492, "bond_order": 0.84, "charge": -0.22, "angle_from_the_leaving_atom": 85}, {"atoms": "Si2–H14", "group": "H", "length_ang": 1.487, "bond_order": 0.86, "charge": -0.21, "angle_from_the_leaving_atom": 90}], "other_changing_bonds": [{"atoms": "Ge3–O7", "length_ang": 2.696, "bond_order": 0.12}, {"atoms": "O7–O8", "length_ang": 1.614, "bond_order": 0.84}]}, {"point": "the products' complex", "molecules": "GeSi₄H₁₁O₂⁻ + 4 H₂O", "free_energy_at_25_C_kJ_per_mol": {"ωB97M-V": -427.2, "PBE0-D3(BJ)": -408.5, "r²SCAN-D4": -419.9, "LC-ωPBE-D3(BJ)": -417.9, "ωB97M-V in C-PCM": -425.7}, "energy_without_thermal_terms_by_ωB97M-V_kJ_per_mol": -502.5, "centre": "Si2", "centre's_charge": 1.32, "centre's_neighbours": [{"atoms": "Si2–Ge3", "group": "Ge(O)(Si)(Si)(Si), which leaves", "length_ang": 3.17, "bond_order": 0, "charge": 0.3}, {"atoms": "Si2–O1", "group": "O", "length_ang": 1.602, "bond_order": 0.92, "charge": -1.04, "hydrogen_bonds_accepted": 3}, {"atoms": "Si2–O7", "group": "O(Ge)", "length_ang": 1.663, "bond_order": 0.72, "charge": -0.96, "hydrogen_bonds_accepted": 1}, {"atoms": "Si2–H13", "group": "H", "length_ang": 1.491, "bond_order": 0.85, "charge": -0.22}, {"atoms": "Si2–H14", "group": "H", "length_ang": 1.496, "bond_order": 0.83, "charge": -0.24}]}], "barrier": {"at_25_C_kJ_per_mol": {"ωB97M-V": 34.4, "PBE0-D3(BJ)": 41.3, "r²SCAN-D4": 37.5, "LC-ωPBE-D3(BJ)": 52.5, "ωB97M-V in C-PCM": 29.6}, "range_over_the_methods_kJ_per_mol": 22.9, "that_range_as_percent_of_ωB97M-V's_barrier": 67, "by_ωB97M-V_it_runs": "from the separate reactants to saddle 1", "its_parts_by_ωB97M-V_kJ_per_mol": {"energy_in_a_vacuum": -125.3, "the_continuum": 78.8, "zero_point_energy": 17.2, "thermal_enthalpy": -6.2, "minus_T_times_entropy": 69.9}, "the_same_rise_by_the_structures'_B3LYP-D4_kJ_per_mol": 46.2}, "rates": [{"celsius": 25, "barrier_by_ωB97M-V_kJ_per_mol": 34.4, "log10_of_the_rate_per_second_with_1_mol_per_L_of_etchant": {"ωB97M-V": 6.8, "PBE0-D3(BJ)": 5.6, "r²SCAN-D4": 6.2, "LC-ωPBE-D3(BJ)": 3.6, "ωB97M-V in C-PCM": 7.6}, "log10_of_the_dilute_rate_constant_from_the_separate_reactants_by_ωB97M-V_L_per_mol_s": 6.8}, {"celsius": 80, "barrier_by_ωB97M-V_kJ_per_mol": 46.5, "log10_of_the_rate_per_second_with_1_mol_per_L_of_etchant": {"ωB97M-V": 6.0, "PBE0-D3(BJ)": 5.2, "r²SCAN-D4": 6.3, "LC-ωPBE-D3(BJ)": 3.3, "ωB97M-V in C-PCM": 6.9}}], "net_reaction": {"about": "That bond's reaction with the neutral reagent, between separate molecules in the continuum with no explicit water, each at 1 mol/L but for water, which is pure. The path's own products may differ from these, as by taking up water. Against eight measured equilibria, ωB97M-V's net reactions are 28 kJ/mol (109%) too favourable for the four in which HF replaces a borate's OH, and 6 (47%) off on average for the rest.", "smiles": "OO + O[SiH2][Ge]([SiH3])([SiH3])[SiH3] >> O + O[SiH2][O][Ge]([SiH3])([SiH3])[SiH3]", "free_energy_at_25_C_kJ_per_mol": {"ωB97M-V": -432.9, "PBE0-D3(BJ)": -410.6, "r²SCAN-D4": -422.9, "LC-ωPBE-D3(BJ)": -424.0, "CCSD(T)": -437.4, "ωB97M-V in C-PCM": -432.6}, "energy_without_thermal_terms_by_ωB97M-V_kJ_per_mol": -448.3}, "other_saddles_or_held_points": {"about": "These are the structures' own B3LYP-D4 energies, with no thermal terms, above the reactants' complex. None is on the paths above.", "list": [{"between": ["the products' complex", "an intermediate with the bond broken and a new group on the centre"], "is_a_saddle": true, "energy_kJ_per_mol": 17.4, "changing_bonds_ang": ["Ge–O 2.75", "O–O 1.62"]}, {"between": ["the products' complex", "an intermediate with the bond broken and a new group on the centre"], "is_a_saddle": true, "energy_kJ_per_mol": 20.1, "changing_bonds_ang": ["Ge–O 2.75", "O–O 1.65"]}, {"between": ["an intermediate with the bond broken and a new group on the centre", "an adduct"], "is_a_saddle": true, "energy_kJ_per_mol": 41.2, "changing_bonds_ang": ["Si–Ge 2.59", "Si–O 1.78"]}, {"between": ["the reactants' complex", "an adduct"], "is_a_saddle": true, "energy_kJ_per_mol": 52.4, "changing_bonds_ang": ["Si–O 2.46", "O–H 1.06", "O–H 1.46"]}]}, "starts_in_the_search": 7763, "series": ["SiH₂(OH) bound to a larger piece of Si or SiGe, in which what changes is the group that leaves", "SiH₂(OH)–Ge(SiH₃)₃ with each etchant"], "structures_ang": {"the separate cluster": ["O 2.406 -1.253 -1.678", "Si 2.153 0.007 -0.616", "Ge -0.128 0.139 0.089", "Si -1.524 0.631 -1.789", "Si -0.368 1.852 1.740", "Si -0.785 -1.957 1.033", "H 2.176 -2.151 -1.392", "H 2.548 1.218 -1.373", "H 3.037 -0.130 0.574", "H -1.398 -0.433 -2.819", "H -2.948 0.719 -1.373", "H -1.128 1.928 -2.399", "H 0.483 1.553 2.922", "H -1.783 1.941 2.185", "H 0.037 3.171 1.186", "H -0.593 -3.051 0.045", "H 0.032 -2.262 2.237", "H -2.217 -1.924 1.429"], "the reactants' complex": ["O -1.439 0.389 -0.490", "Si -0.322 0.586 -1.636", "Ge 1.838 -0.147 -0.873", "Si 2.141 0.544 1.395", "Si 2.069 -2.524 -0.947", "Si 3.607 0.794 -2.175", "O -4.531 -0.343 0.008", "O -3.984 0.797 -0.694", "O -1.417 -1.625 1.231", "O -1.732 2.086 1.541", "O -3.337 -0.023 2.440", "H -1.530 1.482 0.767", "H -0.159 2.018 -2.042", "H -0.631 -0.165 -2.893", "H 3.530 0.297 1.867", "H 1.214 -0.200 2.290", "H 1.854 1.996 1.546", "H 1.062 -3.186 -0.076", "H 3.420 -2.950 -0.492", "H 1.877 -3.022 -2.336", "H 4.936 0.321 -1.701", "H 3.471 0.415 -3.608", "H 3.590 2.279 -2.090", "H -2.980 0.619 -0.681", "H -0.556 -1.614 1.675", "H -1.365 -0.892 0.547", "H -0.901 2.159 2.034", "H -4.203 -0.206 0.940", "H -2.853 0.818 2.271", "H -2.668 -0.701 2.183"], "saddle 1": ["O 0.744 -0.640 -2.469", "Si 0.078 0.684 -1.697", "Ge 1.283 1.417 0.232", "Si 3.524 0.635 -0.058", "Si 1.391 3.803 0.326", "Si 0.507 0.567 2.316", "O -0.710 -1.129 -0.265", "O 0.249 -2.233 -0.289", "O -2.427 -2.129 -2.040", "O -4.229 -2.874 -0.034", "O -2.308 -1.848 1.711", "H 0.733 -1.438 -1.901", "H 0.447 1.738 -2.707", "H -1.401 0.815 -1.625", "H 3.559 -0.852 -0.043", "H 4.427 1.123 1.021", "H 4.080 1.093 -1.360", "H 1.976 4.356 -0.925", "H 0.037 4.396 0.497", "H 2.234 4.258 1.466", "H -0.947 0.806 2.500", "H 1.220 1.226 3.446", "H 0.772 -0.893 2.417", "H 0.865 -2.008 0.431", "H -2.729 -1.396 -2.596", "H -1.781 -1.714 -1.391", "H -3.704 -2.655 -0.836", "H -3.652 -2.531 0.686", "H -2.548 -1.052 2.207", "H -1.690 -1.526 0.982"], "intermediate 1": ["O 0.290 1.214 -0.076", "Si -0.558 -0.048 -0.819", "Ge 1.347 -1.796 -0.137", "Si 0.910 -3.986 -1.018", "Si 3.637 -1.482 -0.794", "Si 1.614 -2.291 2.198", "O -1.979 0.976 -1.164", "O -1.734 2.039 -2.127", "O -0.591 3.793 -0.394", "O -2.624 4.211 1.435", "O -3.726 1.830 0.709", "H 1.180 0.997 0.237", "H -0.248 -0.340 -2.240", "H -1.482 -0.908 -0.033", "H -0.426 -4.494 -0.587", "H 0.891 -3.986 -2.511", "H 1.899 -5.031 -0.616", "H 3.770 -1.319 -2.272", "H 4.210 -0.243 -0.188", "H 4.564 -2.591 -0.416", "H 0.308 -2.629 2.840", "H 2.150 -1.117 2.951", "H 2.531 -3.429 2.508", "H -1.389 2.777 -1.553", "H -1.263 3.986 0.303", "H -0.155 2.960 -0.107", "H -2.352 4.139 2.362", "H -3.080 3.354 1.231", "H -4.588 1.909 0.273", "H -3.106 1.504 0.004"], "saddle 2": ["O -2.439 1.597 0.872", "Si -1.000 0.697 1.148", "Ge 1.235 -0.722 0.970", "Si 1.302 -3.053 0.450", "Si 2.948 0.249 -0.403", "Si 2.124 -0.570 3.193", "O -1.268 -0.544 -0.018", "O -2.790 -0.632 -0.547", "O -2.455 0.888 -2.861", "O -2.177 3.198 -1.328", "O 0.020 -0.325 -2.496", "H -3.151 1.017 0.542", "H -0.102 1.884 1.042", "H -1.172 0.240 2.553", "H 0.326 -3.821 1.276", "H 2.631 -3.701 0.653", "H 0.932 -3.281 -0.977", "H 2.578 1.630 -0.830", "H 3.195 -0.536 -1.645", "H 4.264 0.366 0.292", "H 2.108 0.841 3.679", "H 3.532 -1.048 3.322", "H 1.309 -1.362 4.158", "H -2.708 -0.120 -1.393", "H -2.351 1.758 -2.410", "H -1.542 0.533 -2.939", "H -2.301 2.704 -0.477", "H -2.926 3.811 -1.377", "H 0.202 -1.204 -2.859", "H -0.325 -0.491 -1.591"], "the products' complex": ["O -1.883 0.209 0.900", "Si -1.760 -0.252 -0.629", "Ge 1.335 0.049 -1.241", "Si 2.329 0.288 0.933", "Si 0.845 2.178 -2.246", "Si 2.557 -1.412 -2.696", "O -0.260 -0.855 -1.020", "O -4.200 0.161 2.208", "O -0.763 -1.334 2.734", "O -1.245 2.695 1.576", "O 0.196 -3.039 0.721", "H -1.172 -0.715 2.053", "H -2.701 -1.359 -0.967", "H -2.011 0.890 -1.562", "H 3.565 1.103 0.792", "H 1.394 0.980 1.854", "H 2.687 -1.037 1.497", "H 0.061 2.003 -3.494", "H 0.094 3.050 -1.307", "H 2.142 2.828 -2.571", "H 3.910 -0.854 -2.948", "H 2.687 -2.750 -2.064", "H 1.836 -1.552 -3.987", "H -4.082 -0.509 2.897", "H -0.072 -2.531 1.520", "H -0.082 -0.809 3.177", "H -0.686 3.032 0.861", "H -1.469 1.757 1.300", "H 0.083 -2.379 0.004", "H -3.334 0.164 1.707"]}, "run_times": ["search by a learned potential (OrbMol-v2) plus a model of solvation (30 atoms): 921 s on 32 vCPUs (AMD EPYC).", "convergence of saddles, with the descents to their ends, by B3LYP-D4 in C-PCM water, in PySCF, 7 runs (30 atoms): 752 to 1,462 s each on 16 vCPUs (AMD EPYC, Intel Xeon).", "relaxation of the lowest candidates by B3LYP-D4 in C-PCM water, in PySCF, 4 runs (30 atoms): 575 to 654 s each on 16 vCPUs (AMD EPYC, Intel Xeon).", "vibrations by B3LYP-D4 in C-PCM water, in PySCF, 5 runs (30 atoms): 730 to 1,149 s each on 32 vCPUs (AMD EPYC, Intel Xeon).", "search by a learned potential (OrbMol-v2) plus a model of solvation, 3 runs (12 to 19 atoms): 159 to 329 s each on 16 vCPUs (AMD EPYC, Intel Xeon).", "relaxation of the lowest candidates by B3LYP-D4 in C-PCM water, in PySCF, 2 runs (18 to 19 atoms): 195 to 620 s each on 8 vCPUs (AMD EPYC).", "vibrations by B3LYP-D4 in C-PCM water, in PySCF, 2 runs (18 to 19 atoms): 264 to 355 s each on 16 vCPUs (AMD EPYC, Intel Xeon).", "relaxation of the lowest candidates by B3LYP-D4 in C-PCM water, in PySCF, 3 runs (3 to 12 atoms): 17 to 139 s each on 4 vCPUs (AMD EPYC).", "vibrations by B3LYP-D4 in C-PCM water, in PySCF, 3 runs (3 to 12 atoms): 7 to 170 s each on 4 vCPUs (AMD EPYC).", "search by a learned potential (OrbMol-v2) plus a model of solvation, 2 runs (3 to 4 atoms): 10 to 60 s each on 4 vCPUs (AMD EPYC).", "def2-TZVPD single points in PySCF, in four functionals in SMD water, and in ωB97M-V also in C-PCM and a vacuum, 5 runs (30 atoms): 582 to 758 s each on 8 vCPUs (AMD EPYC).", "def2-TZVPD single points in PySCF, in four functionals in SMD water, and in ωB97M-V also in C-PCM and a vacuum, 5 runs (3 to 19 atoms): 18 to 364 s each on 4 vCPUs (AMD EPYC, Intel Xeon)."]}